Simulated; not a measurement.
{"material": "amorphous Al₀.₇Si₀.₃O₀.₆₆N₀.₆₆ on GaN", "family": "amorphous insulators on GaN and silicon carbide", "design": {"channel": "GaN", "host": "Al", "guest": "Si", "share": 0.3, "nitrogen": 0.5}, "what": "one cell of amorphous Al₀.₇Si₀.₃O₀.₆₆N₀.₆₆", "formula": "Al39N37O37Si17", "method": "Quenched from the melt with the learned potential PET-MAD, which also gave the vibrations, and relaxed with its cell in r²SCAN (our DFT code). The gap with vibrations is from one snapshot, so its difference from the gap at rest is noisy. A gap is at Γ. It passes over one filled level for every 20 anions, and up to as many empty ones that are spread over fewer than ten atoms. Our DFT code is version 0.2.0, and VASP is version 6.6.1, in our patched build r10. PET-MAD gives forces in two ways, as the gradient of its energy and by a quicker direct prediction, which needn't agree with it. This cell was quenched with the gradient, and the glasses in the method's own check against measurements with the direct forces. The optical permittivity is from r²SCAN in VASP.", "check_against_measurements": {"summary": "Barriers for holes were compared with 18 photoemission values from three groups, mostly of simple oxides on GaN. A change of insulator within one group's values was 0.63 eV off, against 1.03 eV for predicting no change, but among the metal oxides alone it was hardly better than predicting no change. Barriers for electrons failed the same check (1.6 eV off, no better than no change), and oxynitrides, the interface's own dipole and the other properties are unchecked.", "properties": {"barrier for holes": {"bar": "missed, with an error in a change of 0.63 eV, where 0.5 was allowed and predicting no change gives 1.03", "least_change_taken_as_resolved": "0.65 eV"}}, "failed": {"barrier for electrons": "an error in a change of 1.63 eV, against a bar of 0.50 and 1.60 for predicting no change"}}, "known_limit": "Against 12 measured cases on GaN and SiC, ten of this method's conduction edges were within about 0.8 eV, as often high as low. MgO's was about 3 eV too low, and that of an oxide of Al and Ti 1.5 eV too high. So a change in the barrier for electrons between insulators was no better than predicting none.", "caveats": ["By our own rule, a cell is partly crystallised if its cations' strongest Bragg peak is over half a perfect crystal's. Glassy ones have 0.15 to 0.4 of it, and some lie between.", "The hybrid's gaps of these glasses can miss those of real films by about 2 eV either way. Silica's is 9.9 eV against a measured 8.9 (Afanas'ev and Stesmans, 2000), and MgO's barriers on GaN are 2.3 eV for holes and 0.1 for electrons, against a measured 1.2 and 2.8 (Supardan and colleagues, 2019)."], "quench_ps": 14.1, "partly_crystallised": false, "density_g_cm3": 2.986, "optical_permittivity_zz": 3.397, "gap_ev": {"r2scan": 3.621, "hse06": 4.488, "dielectric_dependent_pbe0": 5.621, "dielectric_dependent_pbe0_with_vibrations": 5.458}, "cations": {"Al": {"anions_around": 4.256, "median_bond_angstrom": 1.852}, "Si": {"anions_around": 4.0, "median_bond_angstrom": 1.714}}, "largest_force_left_ev_angstrom": 0.039, "structure_from_learned_potential": {"lattice_angstrom": [[11.38, 0.0, 0.0], [0.0, 11.38, 0.0], [0.0, 0.0, 11.38]], "sites_fractional": [["Si", 0.4781, 0.6086, 0.255], ["N", 0.0791, 0.3215, 0.2191], ["O", 0.6986, 0.4017, 0.3378], ["Al", 0.9951, 0.9717, 0.57], ["Al", 0.6911, 0.6236, 0.6139], ["Al", 0.8, 0.8163, 0.4259], ["N", 0.0847, 0.1294, 0.6178], ["O", 0.9494, 0.5275, 0.1828], ["Si", 0.0665, 0.8657, 0.8224], ["O", 0.1517, 0.3488, 0.7288], ["O", 0.1526, 0.155, 0.4058], ["Al", 0.1453, 0.3207, 0.8826], ["N", 0.4695, 0.4589, 0.2531], ["N", 0.775, 0.8477, 0.891], ["Si", 0.8515, 0.8613, 0.0247], ["O", 0.8566, 0.9646, 0.4866], ["O", 0.6239, 0.2372, 0.0961], ["N", 0.0093, 0.8641, 0.9704], ["Al", 0.5831, 0.4186, 0.6403], ["O", 0.5698, 0.9788, 0.9151], ["N", 0.0799, 0.7259, 0.7823], ["N", 0.3722, 0.6901, 0.188], ["Al", 0.5996, 0.9735, 0.3086], ["N", 0.2012, 0.9488, 0.8153], ["Si", 0.6375, 0.5415, 0.0412], ["Si", 0.8189, 0.095, 0.4215], ["N", 0.7874, 0.2008, 0.5185], ["Al", 0.0475, 0.291, 0.6354], ["O", 0.7583, 0.2803, 0.9071], ["O", 0.3465, 0.0339, 0.0216], ["Al", 0.3421, 0.8602, 0.7698], ["O", 0.2715, 0.7787, 0.6487], ["Al", 0.9794, 0.0344, 0.0033], ["Al", 0.8986, 0.256, 0.8586], ["Si", 0.3499, 0.3531, 0.4839], ["Si", 0.0349, 0.6097, 0.8628], ["N", 0.6097, 0.6193, 0.1699], ["Al", 0.83, 0.3992, 0.2362], ["Al", 0.2387, 0.8526, 0.5145], ["N", 0.1149, 0.6009, 0.9881], ["Si", 0.1507, 0.5056, 0.4898], ["Al", 0.3405, 0.3716, 0.2138], ["Al", 0.0785, 0.7275, 0.4023], ["O", 0.244, 0.4689, 0.1388], ["Al", 0.9221, 0.4857, 0.0291], ["N", 0.6895, 0.0415, 0.7304], ["N", 0.9738, 0.9333, 0.7234], ["O", 0.08, 0.3703, 0.5035], ["Al", 0.1676, 0.0035, 0.3733], ["O", 0.9045, 0.3656, 0.3705], ["O", 0.5384, 0.2433, 0.3162], ["N", 0.0893, 0.1099, 0.0898], ["O", 0.9012, 0.6097, 0.9329], ["Al", 0.4446, 0.5631, 0.5286], ["N", 0.9399, 0.1026, 0.8615], ["Al", 0.8665, 0.4793, 0.6958], ["Si", 0.5538, 0.3834, 0.3475], ["Al", 0.6739, 0.1588, 0.6224], ["Si", 0.5157, 0.2017, 0.1822], ["Al", 0.0344, 0.2661, 0.3621], ["Al", 0.4519, 0.2318, 0.6837], ["Al", 0.9311, 0.6924, 0.2183], ["O", 0.1244, 0.5425, 0.3541], ["O", 0.5203, 0.0548, 0.1869], ["Si", 0.665, 0.7592, 0.1686], ["Al", 0.1098, 0.7533, 0.0556], ["O", 0.2948, 0.3338, 0.3557], ["O", 0.3872, 0.6069, 0.9522], ["O", 0.5263, 0.1249, 0.5733], ["N", 0.5007, 0.4002, 0.4898], ["O", 0.4301, 0.3862, 0.7282], ["Al", 0.6016, 0.8188, 0.9273], ["N", 0.3178, 0.2415, 0.5769], ["N", 0.7623, 0.4485, 0.0783], ["N", 0.4992, 0.6518, 0.4037], ["Si", 0.7409, 0.2991, 0.0444], ["Al", 0.2616, 0.5267, 0.9942], ["Al", 0.2162, 0.0011, 0.1027], ["Si", 0.2203, 0.138, 0.5395], ["O", 0.4664, 0.9261, 0.6938], ["O", 0.938, 0.1304, 0.3391], ["O", 0.2342, 0.9504, 0.2475], ["O", 0.9142, 0.7232, 0.3717], ["Al", 0.4519, 0.9955, 0.5433], ["O", 0.2675, 0.4061, 0.9014], ["O", 0.0019, 0.5113, 0.7676], ["Al", 0.3034, 0.0823, 0.8773], ["N", 0.6929, 0.7536, 0.5259], ["Al", 0.2511, 0.7792, 0.2414], ["N", 0.7253, 0.0675, 0.3134], ["N", 0.0859, 0.892, 0.4652], ["Al", 0.5101, 0.5572, 0.8528], ["O", 0.8014, 0.6243, 0.7267], ["N", 0.0064, 0.3396, 0.9725], ["O", 0.5558, 0.4521, 0.965], ["Si", 0.5479, 0.0288, 0.78], ["N", 0.5568, 0.8341, 0.0843], ["Al", 0.7811, 0.6855, 0.8643], ["O", 0.2457, 0.7545, 0.3964], ["N", 0.675, 0.8194, 0.3059], ["Al", 0.1072, 0.4783, 0.2163], ["N", 0.2896, 0.0057, 0.5114], ["N", 0.2925, 0.4834, 0.5406], ["Al", 0.8258, 0.983, 0.7947], ["Si", 0.1698, 0.6703, 0.6758], ["O", 0.9138, 0.3206, 0.7145], ["N", 0.0864, 0.7373, 0.215], ["N", 0.5114, 0.9101, 0.4274], ["N", 0.8581, 0.2505, 0.1383], ["N", 0.0989, 0.6326, 0.5513], ["O", 0.2488, 0.5803, 0.7493], ["O", 0.2455, 0.833, 0.0601], ["O", 0.6113, 0.2797, 0.6937], ["Al", 0.0817, 0.0763, 0.7734], ["Al", 0.8326, 0.0993, 0.2019], ["N", 0.8478, 0.9955, 0.0845], ["Al", 0.3973, 0.7432, 0.0369], ["Al", 0.2839, 0.433, 0.7289], ["O", 0.4295, 0.8103, 0.8889], ["Al", 0.4938, 0.981, 0.0518], ["N", 0.5405, 0.5774, 0.6754], ["N", 0.7467, 0.4632, 0.5841], ["N", 0.4339, 0.1243, 0.8], ["Si", 0.0228, 0.2487, 0.1055], ["O", 0.1786, 0.1711, 0.8637], ["O", 0.3906, 0.2469, 0.1383], ["Si", 0.5806, 0.777, 0.4268], ["N", 0.6368, 0.6506, 0.9237], ["Al", 0.7846, 0.3554, 0.4702], ["N", 0.813, 0.7504, 0.119]]}, "structure_after_r2scan": {"lattice_angstrom": [[10.961, 0.148, -0.047], [0.148, 11.621, 0.054], [-0.047, 0.054, 11.528]], "sites_fractional": [["Si", 0.4802, 0.6047, 0.254], ["N", 0.0807, 0.314, 0.2095], ["O", 0.7053, 0.3954, 0.3391], ["Al", 0.9913, 0.9739, 0.5702], ["Al", 0.6959, 0.6148, 0.6098], ["Al", 0.7972, 0.8137, 0.4271], ["N", 0.0821, 0.1349, 0.6176], ["O", 0.9521, 0.5252, 0.1861], ["Si", 0.0699, 0.8697, 0.8256], ["O", 0.1659, 0.3423, 0.7303], ["O", 0.1508, 0.1537, 0.4033], ["Al", 0.1494, 0.3238, 0.8819], ["N", 0.4733, 0.4575, 0.2497], ["N", 0.7756, 0.8425, 0.886], ["Si", 0.8498, 0.8591, 0.0211], ["O", 0.848, 0.9601, 0.4857], ["O", 0.6173, 0.2341, 0.0987], ["N", 0.0105, 0.8683, 0.9711], ["Al", 0.5874, 0.4151, 0.6412], ["O", 0.5707, 0.9786, 0.9137], ["N", 0.0838, 0.7312, 0.7892], ["N", 0.3737, 0.6905, 0.1871], ["Al", 0.5908, 0.9646, 0.3094], ["N", 0.2039, 0.9545, 0.8174], ["Si", 0.6401, 0.543, 0.0399], ["Si", 0.8143, 0.0866, 0.4147], ["N", 0.7941, 0.1926, 0.5111], ["Al", 0.0504, 0.2958, 0.6422], ["O", 0.7477, 0.2778, 0.9113], ["O", 0.3479, 0.0366, 0.0193], ["Al", 0.3449, 0.866, 0.7701], ["O", 0.2744, 0.7886, 0.6517], ["Al", 0.9735, 0.0338, 0.0024], ["Al", 0.8921, 0.2554, 0.8608], ["Si", 0.3422, 0.3579, 0.483], ["Si", 0.0413, 0.6138, 0.8674], ["N", 0.6142, 0.619, 0.1679], ["Al", 0.8347, 0.3909, 0.2353], ["Al", 0.2435, 0.8552, 0.5149], ["N", 0.1164, 0.6094, 0.995], ["Si", 0.1328, 0.5217, 0.505], ["Al", 0.3395, 0.3722, 0.2165], ["Al", 0.0788, 0.7408, 0.4035], ["O", 0.2399, 0.4716, 0.1456], ["Al", 0.9278, 0.4854, 0.03], ["N", 0.6919, 0.0419, 0.7275], ["N", 0.9764, 0.9377, 0.7231], ["O", 0.0319, 0.4265, 0.5577], ["Al", 0.1724, 0.0033, 0.3744], ["O", 0.9177, 0.3464, 0.3688], ["O", 0.5355, 0.244, 0.3171], ["N", 0.0857, 0.1058, 0.0893], ["O", 0.9006, 0.6055, 0.9315], ["Al", 0.4418, 0.5587, 0.5281], ["N", 0.9348, 0.1021, 0.8622], ["Al", 0.8956, 0.4804, 0.6787], ["Si", 0.5552, 0.3808, 0.348], ["Al", 0.6785, 0.1539, 0.6168], ["Si", 0.5107, 0.1972, 0.1873], ["Al", 0.0286, 0.2361, 0.3345], ["Al", 0.4511, 0.2316, 0.6773], ["Al", 0.9345, 0.6891, 0.2207], ["O", 0.1099, 0.5371, 0.3662], ["O", 0.5134, 0.0525, 0.1879], ["Si", 0.6657, 0.7573, 0.1672], ["Al", 0.1119, 0.7572, 0.0601], ["O", 0.2831, 0.3462, 0.3556], ["O", 0.3865, 0.6135, 0.9563], ["O", 0.5281, 0.1216, 0.567], ["N", 0.4986, 0.4009, 0.4868], ["O", 0.4309, 0.3809, 0.7215], ["Al", 0.6016, 0.8175, 0.9246], ["N", 0.3155, 0.2419, 0.5667], ["N", 0.7639, 0.4433, 0.0802], ["N", 0.4977, 0.6443, 0.402], ["Si", 0.7348, 0.2986, 0.046], ["Al", 0.2643, 0.5297, 0.0038], ["Al", 0.2182, 0.9998, 0.1032], ["Si", 0.2191, 0.1383, 0.5385], ["O", 0.4708, 0.9299, 0.695], ["O", 0.9356, 0.11, 0.3255], ["O", 0.2387, 0.9514, 0.2484], ["O", 0.9147, 0.7246, 0.3708], ["Al", 0.4568, 0.9934, 0.5448], ["O", 0.266, 0.4175, 0.9043], ["O", 0.0223, 0.515, 0.7742], ["Al", 0.3035, 0.0847, 0.877], ["N", 0.692, 0.7452, 0.5239], ["Al", 0.2547, 0.7824, 0.2451], ["N", 0.7154, 0.0611, 0.3098], ["N", 0.0852, 0.8991, 0.4637], ["Al", 0.5101, 0.5661, 0.8522], ["O", 0.8129, 0.6202, 0.7191], ["N", 0.0047, 0.3374, 0.9717], ["O", 0.5562, 0.4583, 0.9625], ["Si", 0.5495, 0.0305, 0.7801], ["N", 0.5564, 0.834, 0.0809], ["Al", 0.7839, 0.6826, 0.8533], ["O", 0.2504, 0.7605, 0.3979], ["N", 0.67, 0.8142, 0.3045], ["Al", 0.1068, 0.4667, 0.2335], ["N", 0.2897, 0.0075, 0.512], ["N", 0.2821, 0.4829, 0.5447], ["Al", 0.8267, 0.9829, 0.7974], ["Si", 0.1738, 0.6813, 0.6789], ["O", 0.9172, 0.3232, 0.7255], ["N", 0.0889, 0.744, 0.218], ["N", 0.5039, 0.9016, 0.4299], ["N", 0.8554, 0.2424, 0.1373], ["N", 0.1001, 0.6561, 0.5535], ["O", 0.2619, 0.5889, 0.7437], ["O", 0.2489, 0.8391, 0.0611], ["O", 0.6167, 0.2747, 0.6834], ["Al", 0.0787, 0.079, 0.7732], ["Al", 0.8224, 0.0913, 0.195], ["N", 0.8352, 0.9923, 0.077], ["Al", 0.3985, 0.7469, 0.0381], ["Al", 0.2849, 0.4411, 0.7296], ["O", 0.4331, 0.8083, 0.8853], ["Al", 0.4992, 0.9828, 0.0511], ["N", 0.5415, 0.5721, 0.6738], ["N", 0.7549, 0.4587, 0.581], ["N", 0.4326, 0.1273, 0.7949], ["Si", 0.021, 0.2448, 0.0976], ["O", 0.1743, 0.1738, 0.8659], ["O", 0.3798, 0.2451, 0.1453], ["Si", 0.5757, 0.7685, 0.4254], ["N", 0.6396, 0.6511, 0.9226], ["Al", 0.7949, 0.349, 0.4721], ["N", 0.8175, 0.752, 0.1184]]}, "run_times": ["r²SCAN and HSE06 on the channel's crystal in our DFT code (4 atoms): 11 s on 16 vCPUs (Intel Xeon).", "melt and quench of the insulator on the channel with PET-MAD, 10 runs (314 atoms): 701 to 1,709 s each on 16 vCPUs (AMD EPYC, Intel Xeon).", "r²SCAN relaxation of the stack in our DFT code, 10 runs (404 atoms): 307 to 1,190 s each on 16 vCPUs (AMD EPYC, Intel Xeon).", "melt, quench and vibrations of the glass with PET-MAD, on its energy's gradient, 6 runs (130 atoms): 3,216 to 4,868 s each on 4 vCPUs (AMD EPYC, Intel Xeon).", "r²SCAN relaxation of the glass in our DFT code, 6 runs (130 atoms): 76 to 202 s each on 16 vCPUs (AMD EPYC, Intel Xeon).", "levels of the glass in our DFT code, once with HSE06 and twice with dielectric-dependent PBE0, 6 runs (130 atoms): 137 to 307 s each on 16 vCPUs (AMD EPYC, Intel Xeon)."]}